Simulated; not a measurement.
{"formula": "Tb5Ru19P12", "space_group": "P-62m", "property": "vacancy", "of": {"defect": "P vacancy", "site": ["P", "3f", 0.8147, 0, 0], "charge": 0}, "method": {"name": "r²SCAN supercell, relaxed in a fixed cell", "program": "our DFT code", "known_error": "In 25 pure metals the vacancy's energy was 0.3 eV from the measured one on average and up to 1.1 eV off; no alloy or metallic compound was checked, and of magnetic compounds only two oxides, whose O vacancies were 0.3 and 0.9 eV too high."}, "notes": ["It is in a supercell of 108 atoms that repeats every 11.9 Å.", "The 4f electrons of Tb are held in the core, so their moments are left out, and their number can't change beside a vacancy.", "In the compound the chemical potential of P is at most its element's, and wherever it is lower, the vacancy costs less by as much.", "An element's sites are numbered in the order in which the structure lists them.", "The remaining notes are on the crystal's structure and ground state.", "Tb is calculated as trivalent, with its 4f electrons held in the core, so their moment and levels are left out. Its PAW file is pslibrary's, regenerated with an added f projector that was set by agreement with VASP."], "values": {"formation_energy_with_its_atom_put_in_its_element_eV": 4.71, "the_same_with_no_atom_moved_eV": 5.4, "element_as": "black P (space group Cmce; measured enthalpies usually start from red P or else from white P, which lies higher)", "change_of_net_moment_without_4f_moments_muB": 0.0}, "structure": {"cell": {"a": 12.452, "c": 3.966}, "sites": [["Tb", "2c", "1/3", "2/3", 0], ["Tb", "3g", 0.1838, 0, 0.5], ["Ru", "1a", 0, 0, 0], ["Ru", "3f", 0.5548, 0, 0], ["Ru", "3g", 0.7169, 0, 0.5], ["Ru", "6j", 0.185, 0.8076, 0], ["Ru", "6k", 0.1254, 0.4922, 0.5], ["P", "3f", 0.3735, 0, 0], ["P", "3f", 0.8147, 0, 0], ["P", "6k", 0.1716, 0.6946, 0.5]], "relaxed_in": "r²SCAN", "starting_structure": "a calculated one from the Materials Project"}, "ground_state": {"method": "r²SCAN", "program": "our DFT code", "energy_above_hull_meV_per_atom": 0, "magnetic_order_without_4f_moments": "none"}, "notes_on_the_results": {"notes": ["Of the sites that DFT relaxed, the cheapest is P2.", "Relaxing moves the nearest atoms: 5 Ru by 0.10 to 1.14 Å inwards. The distances that shorten by 0.4 Å or more, to under 3.6 Å, are 4 Ru–Ru from 4.06 to 2.99 Å.", "A learned potential (PET-OMat) gave DFT its first guesses, and found no other low minimum by pushing the atoms around this vacancy. From the undistorted crystal, DFT reached the same energy. Also relaxed: P3, 0.28 eV higher (its largest move is Ru's 0.30 Å and its shortest new contact is Ru–Ru at 3.26 Å). That comparison is only on the relaxation's coarser k-points. A further site was relaxed only with that potential, which puts P1 higher, though it can misrank them."]}, "run_times": {"this_property": ["The learned potential PET-OMat, relaxations of a supercell with a vacancy (107 atoms, 3 defect positions): 43 s on 16 vCPUs (Intel Xeon).", "Our DFT code, r²SCAN relaxation in a fixed cell, 4 runs (3×3×3 k-mesh): from 2.3 min (108 atoms, 5 steps) to 6.8 min (107 atoms, 9 steps) on 16 vCPUs, summing to 16 min.", "Our DFT code, r²SCAN single point, 10 runs: from 56 s (36 atoms, 375 k-points) to 11 min (107 atoms, 3×3×3 k-mesh, spin-polarised) on 16 vCPUs, summing to 53 min.", "Our DFT code, r²SCAN single point (36 atoms, 81 k-points): 75 s on 4 vCPUs (AMD EPYC).", "Together these used 19 vCPU-hours.", "Its runs, timed or not, include those on the perfect crystal, but not any shared ones behind its element's energy."]}}